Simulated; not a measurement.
{"formula": "Y2Pd5Ga5", "space_group": "Pmmm", "property": "optical response and colour of a metal", "method": {"name": "r²SCAN", "program": "dft", "known_error": "In our tests on 21 metals, its reflectance near 633 nm missed the measured one by 4 percentage points in the median, but by 19 to 28 in copper, TiN and AuAl₂, and in an earlier test by 38 in VN."}, "notes": ["The spectrum is that of independent particles, without local fields or spin–orbit coupling. The free electrons' damping isn't calculated, but taken as 0.1 eV. The transitions between bands are smeared by 0.1 eV, and their lifetimes, which would smooth peaks and dips, are left out.", "A reflectance is a flat surface's at normal incidence, and the colour is that of its mirror reflection in daylight. They and ε are means over polarisations. The film is free-standing and has that mean ε, and the sunlight is AM1.5G. The sphere is far smaller than the wavelength, and a value for a range is a mean over photon energy.", "The lowest plasmon is taken as the first energy at which ε₁ rises through zero with an ε₂ under 2, or under 5 if that zero is sharp. The strongest peak of energy loss can lie far higher. Over 8 eV ε₁ often grazes zero, so the plasmon can be many eV wide, and another zero could have counted. Its energy hasn't been tested against measurement."], "structure": {"cell": {"a": 4.279, "b": 5.263, "c": 9.256}, "sites": [["Y", "1a", 0, 0, 0], ["Y", "1g", 0, 0.5, 0.5], ["Pd", "1d", 0.5, 0, 0.5], ["Pd", "2q", 0, 0, 0.3119], ["Pd", "2r", 0, 0.5, 0.1636], ["Ga", "1f", 0.5, 0.5, 0], ["Ga", "4v", 0.5, 0.2543, 0.2621]], "relaxed_in": "r²SCAN", "starting_structure": "a calculated one from the Alexandria database"}, "values": {"unscreened_plasma_energy_of_free_electrons_eV": 4.88, "least_unscreened_plasma_energy_over_polarisations_eV": 4.64, "polarisation_of_plasmon_and_onset": "along a", "lowest_plasmon_eV": 13.2, "interband_onset_eV": null, "reflectance_percent": {"450 nm": 43, "550 nm": 44, "633 nm": 57, "650 nm": 59}, "permittivity_at_633_nm": {"ε1": -5.2, "ε2": 9.0}, "interband_ε2": {"0.5 eV": 111, "0.75 eV": 62, "1 eV": 29, "1.25 eV": 16, "1.5 eV": 11, "2 eV": 8.6, "3 eV": 10, "5 eV": 7.4}, "plasmonic_quality_−ε1/ε2_at_633_nm": 0.58, "colour_CIELAB": {"L*": 73, "a*": 8, "b*": 3, "C*": 9}, "sunlight_absorbed_by_an_opaque_piece_percent": 35, "daylight_through_a_10_nm_film_percent": 42, "width_of_hyperbolic_range_eV": 0.0, "absorption_of_a_small_sphere_in_water_um2_per_um3": {"400 to 700 nm": 24, "700 to 1350 nm": 5.4}, "mean_interband_ε2_from_800_to_2500_nm": 40}, "ground_state": {"method": "r²SCAN", "program": "dft", "energy_above_hull_meV_per_atom": 27, "magnetic_order": "none"}, "notes_on_the_results": {"notes": ["The free electrons' plasma energy is 4.88 eV (5.2 along a, 4.7 along b and 4.6 along c). The plasmon is given for light polarised along a, where the crystal conducts best. That polarisation's ε₁ first rises through zero at 2.30 eV, but with an ε₂ of 13 that is too damped to count as a plasmon. The lowest zero that is sharp, or has little loss, is the plasmon at 13.20 eV.", "Up to 8 eV, the mean ε₂ of the transitions between bands has a local peak of 11 at 2.6 eV. For light polarised along a, the ε₂ of the transitions between bands is already over 1 at 0.3 eV, the lowest energy that is looked at, so no onset is given. A clear window, in which it stays under 1 just above the plasmon, is looked for only where the plasmon lies under 5 eV.", "At 633 nm, by axis, ε is −2.9 + 10i along a, −6.5 + 7.8i along b and −6.3 + 9.1i along c. Depending on the polarisation, it reflects 49% along a, 61% along b and 59% along c, a contrast of 12 points.", "Between 0.5 and 5 eV, a small sphere of it in water absorbs with its most prominent peak at 2.13 eV, where its cross-section for each volume is 26 μm² per μm³ and ε is −3.0 + 6.6i for the polarisation that absorbs most. By 5 eV that cross-section has risen further, to 65. The sphere's plasmon needs ε₁ near −3.5 and a small ε₂.", "From 3.60 eV to 5.19 eV, ε₁ is negative for one polarisation and positive for another, and that is the widest of several such stretches. But to count as hyperbolic it has to be larger in size than ε₂ in both, and no such range is 0.05 eV wide. Within that stretch it comes nearest at 3.80 eV, where ε is −0.97 + 11i along a, 0.63 + 8.8i along b and −0.27 + 8.0i along c."]}, "run_times": {"this_property": ["r²SCAN single point with independent-particle optics (12 atoms, 280 k-points, 140-point k-mesh for the optics, 188 bands, k·p interpolation between the k-points): 2.6 min on 4 vCPUs (AMD EPYC)."]}}